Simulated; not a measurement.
{"formula": "CrMn3Pd12", "space_group": "P4/mmm", "property": "Bader charges", "method": {"name": "r²SCAN, with Bader's analysis of the density", "program": "our DFT code", "known_error": "In our tests on over 100 crystals, our DFT code's and VASP's mean charges of an element differed by 0.01 e in the median, and by about 0.3 e at most, in perchlorates, where our DFT code's match a calculation with all the electrons."}, "notes": ["A Bader charge is not an oxidation state: in a salt it's usually smaller, and in an alloy it also counts how the atoms share the space.", "Our own script averages the atoms' charges, and gives any maximum of the density on a bond between two like atoms of a non-metal or metalloid to those atoms.", "Electrons between the atoms, as in an electride, count as an atom's unless the density has a maximum there.", "The remaining notes are on the crystal's structure and ground state.", "r²SCAN puts the magnetic metals Cr, Fe and Co too low in energy beside many of their compounds, so one that has been made can seem unstable, most of all where that element is among its competing phases.", "r²SCAN can give a metal moments that are too large, or that the real one lacks, and can choose the wrong order."], "caution": "The crystal's structure or ground state is in some doubt; see the notes after the results.", "values": {"mean_charges_e": {"Cr": 1.03, "Mn": 0.98, "Pd": -0.33}, "mean_basin_volumes_Å3": {"Cr": 10.7, "Mn": 10.8, "Pd": 16.2}}, "structure": {"cell": {"a": 3.9, "c": 15.621}, "sites": [["Cr", "1a", 0, 0, 0], ["Mn", "1b", 0, 0, 0.5], ["Mn", "2g", 0, 0, 0.2506], ["Pd", "1c", 0.5, 0.5, 0], ["Pd", "1d", 0.5, 0.5, 0.5], ["Pd", "2h", 0.5, 0.5, 0.2493], ["Pd", "4i", 0, 0.5, 0.1243], ["Pd", "4i", 0, 0.5, 0.3746]], "relaxed_in": "r²SCAN", "starting_structure": "a calculated one from the Alexandria database"}, "ground_state": {"method": "r²SCAN", "program": "our DFT code", "energy_above_hull_meV_per_atom": 8, "magnetic_order": "antiferromagnetic", "kind_of_order_is_decided_in_this_method": false}, "notes_on_the_results": {"notes": ["The remaining notes are on the crystal's structure and ground state.", "The magnetic order is undecided, since the lowest states are too close to rank with confidence."]}, "run_times": {"this_property": ["Our DFT code, r²SCAN single point with Bader charges (32 atoms, 432 k-points, spin-polarised): 5.7 min on 16 vCPUs (Intel Xeon)."]}}